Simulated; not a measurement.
{"material": "bilayer LaBiSe₂O", "family": "bilayers of layered halides, oxides and other crystals", "design": {"layer": "LaBiSe2O"}, "method": "The DFT code. r²SCAN+rVV10 with PAW at 500 eV (700 eV for the lattice) and 0.1 eV of Gaussian smearing, on two layers in about 14 Å or more of vacuum. The lattice and atoms are relaxed, and again with the layers pressed up to 1.2 Å closer, and the lower minimum is kept. Then one layer is moved in steps of 0.1 to 0.25 Å, and the planes of atoms are nudged. Band gaps are found on a k-mesh, where any spin–orbit shift is r²SCAN's, and any shift to HSE06 is interpolated from a mesh that may be coarser.", "check_against_measurements": {"summary": "The gap was compared with those of 43 bulk crystals (Crystallography Open Database), 36 of them with halogens outermost. On the 40 that gave a value it was 0.02 Å too wide on average, and 0.11 Å off in a change between two of them, against 1.0 Å for predicting none. Only three had gaps under 2 Å, which came out about 0.16 Å too narrow, and without them the error is 0.09 Å against 0.46. All but one had at most 8 atoms in a layer's cell, as only half of the list does. The comparison leaves out hydroxides, which are unchecked, and five layers with pnictogens outermost that had been compared earlier, one of which was 1.1 Å wider than its bulk crystal. The stiffnesses were compared with 13 crystals' each, nearly all from a bulk crystal's elastic constants or vibrations, which needn't be a bilayer's. A change in the shear stiffness was off by a factor of 2.3, against 2.7 for predicting none, and one in the normal stiffness by a factor of 2.6, which is no better than predicting none. Without that same pnictogen the factors are 1.5 and 1.9. The work of separation is unchecked.", "properties": {"gap between the layers": {"bar": "met", "least_change_taken_as_resolved": "0.35 Å"}}, "failed": {"normal stiffness": "an error in a change of 0.96 in the logarithm, against a bar of 0.25 and 0.88 for predicting no change"}}, "no_result": "The stack is not at a minimum: its energy falls as some of its planes move.", "run_times": ["r²SCAN+rVV10 single points, 2 runs (10 atoms): 6 to 13 s each on 16 vCPUs (AMD EPYC).", "r²SCAN+rVV10 relaxation of the lattice in the DFT code, 2 runs (20 atoms): 307 to 339 s each on 16 vCPUs (Intel Xeon).", "r²SCAN+rVV10 relaxation, 3 runs (10 to 20 atoms): 34 to 98 s each on 16 vCPUs (Intel Xeon).", "r²SCAN+rVV10 single points, 15 runs (20 atoms): 70 to 1,171 s each on 16 vCPUs (AMD EPYC, Intel Xeon)."]}